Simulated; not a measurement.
{"formula": "SrTeO4", "space_group": "Pbcn", "property": "point defect", "of": {"defect": "Y on Sr's site"}, "method": {"name": "HSE06 supercell at one k-point, with the atoms held where r²SCAN left them after a search in PBEsol, and corrected for its size", "program": "VASP 6.6.1, with our DFT code for the band gap and the permittivities, and pydefect 0.10.1 for the correction", "known_error": "Twenty donors' levels were 0.13 eV from measured ones on average, but the eight deeper than 0.1 eV were 0.3 off and the worst 1.2."}, "notes": ["Charges from +1 to −1 were calculated, in a supercell of 96 atoms whose images lie 11.2 Å apart. There, at one mean-value k-point, away from Γ, VASP relaxed eleven defect structures with PBEsol, and then, with r²SCAN, the best at each charge that the defect held. A relaxation stops, often at its first step in the second functional, once it is predicted to gain under 4 meV more in the first or 8 meV in the second, and that gain is counted. One that runs out of steps may have up to 50 meV left. The size correction (after Kumagai and Oba) uses a static permittivity of 7.2 to 12.7 by axis.", "VASP then ran HSE06 on three of the defect's structures and on the perfect cell, with the atoms held. Those are the states that were stable in r²SCAN or might become so, and the hybrid hasn't tested any other charge. The valence-band top is the perfect cell's highest level, moved by r²SCAN's step from its k-point to the true top, and the gap of 4.3 eV is HSE06's by our DFT code. These values leave out spin–orbit coupling, which hardly changes the ground state's gap.", "This Y has its usual valence at a charge of +1, so at −1 the last electrons may be trapped on the host's atoms beside it. Only the nearest neighbours are listed, so longer bonds may be left out.", "The remaining notes are on the crystal's structure and ground state.", "The gap in r²SCAN is typically 20 to 30% too narrow, by our tests."], "caution": "Some of these results are doubtful; see the notes after them.", "structure": {"cell": {"a": 5.6, "b": 13.15, "c": 5.03}, "sites": [["Sr", "4c", 0, 0.1664, 0.25], ["Te", "4c", 0, 0.4302, 0.25], ["O", "8d", 0.1874, 0.4577, 0.5724], ["O", "8d", 0.2143, 0.3333, 0.1314]], "relaxed_in": "r²SCAN", "starting_structure": "a measured one from the Crystallography Open Database"}, "values": {"host_band_gap_eV": 4.32, "stable_charges": null, "transition_levels": [{"charges": "+1/-1", "above_valence_band_eV": null, "below_conduction_band_eV": null}]}, "ground_state": {"method": "r²SCAN", "program": "our DFT code", "energy_above_hull_meV_per_atom": 0, "magnetic_order": "none"}, "notes_on_the_results": {"notes": ["As the Fermi level rises through the gap, the defect's charge seems to go from +1 to −1. (+1/−1) isn't settled: at a charge of 0, the study in r²SCAN, with self-interaction taken out, traps its electron, and the hybrid binds it less than that study does, and by under 0.6 eV if at all, on a structure from that study. Whatever that state's energy, the charges +1 and −1 cross 3.53 eV above the valence-band top and 0.79 eV below the conduction-band bottom, so the donor level is at least that deep. The charge of −1 may not be stable at all, since the state at a charge of 0 may lie lower.", "Counting from the valence-band top, the study from r²SCAN's energies, in the same gap, has (+1/0) at 3.20 eV; (0/−1) unsettled at 3.96 eV. That study's energy at a charge of 0 isn't plain r²SCAN's, whose self-interaction tends to spread a carrier. The trapped electron's energy is taken from its orbital, as calculated in the same structure without that carrier. Not all of that study's levels are settled.", "At a charge of +1, it has 6 O at 2.30 to 2.44 Å, where Sr had 6 O at 2.50 to 2.57 Å. At a charge of −1, it has 6 O at 2.18 to 2.48 Å, where Sr had 6 O at 2.50 to 2.57 Å.", "With self-interaction taken out, the study in r²SCAN traps an electron 1.12 eV from the conduction-band bottom, at a charge of 0. Methods can differ by half an eV or more on such a carrier, even on one structure.", "These further numbers aren't settled. A state at a charge of 0 isn't counted, since a carrier is bound less than in r²SCAN with its self-interaction taken out. If it is counted, then by HSE06's own states, at +1, 0 and −1, the metastable (+1/0) lies 0.53 eV below the conduction-band bottom.", "HSE06 often makes so wide a gap too narrow, by a few tenths of an eV or, in the widest, by over 2 eV, so levels may lie further from one edge or both than is given, and one just inside the true gap may be missed."]}, "run_times": {"this_property": ["Our DFT code, r²SCAN single point (24 atoms, 24 k-points): 13 s on 4 vCPUs (Intel Xeon 6975P-C).", "Our DFT code, HSE06 single point with band energies (24 atoms, 18 k-points, bands at 1 k-point): 83 s on 16 vCPUs (AMD EPYC).", "Our DFT code, r²SCAN single point with band energies (24 atoms, 64 k-points, bands at 4 k-points): 21 s on 4 vCPUs (AMD EPYC).", "Our DFT code, r²SCAN DFPT Γ-point phonons, permittivity and Born charges with their ground state (24 atoms, 24 k-points, further k-points of its own for the field's response): 5.6 min on 4 vCPUs (Intel Xeon Platinum 8259CL).", "pydefect, finite-size charge corrections, 20 runs: 2 to 5 s each on 4 vCPUs (AMD EPYC), summing to 61 s.", "Its runs, timed or not, include those on the perfect crystal, and the semilocal search for the defect's structures."]}}